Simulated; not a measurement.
{"material": "amorphous SiO₂/largely crystalline HfO₂ with an oxide layer of 50% P and 50% U", "family": "dipole layers between amorphous silica and largely crystalline hafnia", "design": {"dopant": "U", "codopant": "P", "share": 50}, "added_cations_1e14_per_cm2": {"P": 3.63, "U": 3.63}, "method": "Learned potentials made this structure. NEP89 quenched the two films, and PET-MAD relaxed them, and then, with every mass set to 25 u, melted the middle of the stack at 5000 K, held it at 3200 K for 4.5 ps, cooled it to 1400 K in 9 ps and then to 100 K, and relaxed it. r²SCAN at 500 eV (PAW, Γ point, dipole correction) then relaxed it for up to 12 steps, towards 0.12 eV/Å. Atoms tagged 0 stayed where the potentials put them, and those tagged 2 moved as one body. The undoped stacks' and crystalline oxides' values were calculated beforehand in the DFT code, with the same PAW files. A threshold shift is the vacuum step of a blank, which is the same stack with a layer of HfO₂, less this stack's. In trials with P alone, no chain of bonds joined the silica to the hafnia in 3 of 16 cells. The shift of such a cell is that of two separate faces with the oxide between them, and not of a bonded gate stack.", "check_against_measurements": "This method missed its check: for six elements, differences between mean shifts were 0.32 V off, where 0.25 was allowed and predicting no change gives 0.44. That supports a large change's direction, and not its size. The other quantities are unchecked. No measured shift was compared for P. No measured shift was compared for U.", "limits": "There is no silicon channel, gate metal or fixed charge, and the layer was put at the interface by hand. The potentials have no explicit long-range electrostatics. PET-MAD's energies favour large dipoles more than r²SCAN's do, so it probably exaggerates differences between layers. The slab's free faces can set its gap. The melt's height is fixed by an assumed volume for each oxide, which the added thickness mostly repeats.", "note": "This is one small glass. Its step scatters from glass to glass by 0.6 to 1.2 V, depending on the layer, so only the mean of many is a prediction. A state's shares are as the DFT code divides it among the atoms, and another division would give other shares.", "zero_of_the_shifts": "The blank only adds HfO₂ to HfO₂, which should shift nothing, yet its vacuum step lies 0.26 ± 0.05 V from that of the stack with no layer, for an unknown cause. So the zero of these shifts is unsure by about that much, and those from the blank were mostly more negative than the measured ones.", "threshold_shift_of_all_cells_V": {"mean": -0.467, "standard_error": 0.073, "cells": 119, "mean_from_the_stack_with_no_layer": -0.19}, "r2SCAN": {"vacuum_step_hafnia_less_silica_eV": -1.292, "slab_gap_eV": 1.649, "highest_filled_state_shares": {"Si": 0.0, "O": 0.95, "Hf": 0.05, "P": 0.0, "U": 0.0}, "lowest_empty_state_shares": {"Si": 0.0, "O": 0.1, "Hf": 0.01, "P": 0.0, "U": 0.89}, "threshold_shift_V": -0.64, "largest_force_left_eV_per_angstrom": 1.025, "dopants": {"P": {"effective_coordination_number": 3.93, "oxygen_bond_angstrom": 1.537, "share_of_its_oxygens_on_Si": 0.0, "share_of_its_oxygens_on_Hf": 0.73}, "U": {"effective_coordination_number": 3.44, "oxygen_bond_angstrom": 1.956, "share_of_its_oxygens_on_Si": 0.0, "share_of_its_oxygens_on_Hf": 0.57}}, "Si_O_Si_bridges": 48, "oxygens_on_one_Si": 0, "O_O_bonds": 0}, "structure_from_the_learned_potentials": {"cell_angstrom": [10.5, 10.5, 31.0], "elements": "Si O O O O Si Si O O O Si O Si O O Si Si O Si Si O O O O O O O Si O O Si O O O O O O O Si O Si Si O O Si O Si O O O O Si O O O O Si O O O Si O O Si O O Si O O Si Si Si O Hf Hf O O O O O O O O Hf O Hf O O O O O Hf O Hf O Hf O O O O O Hf Hf O O Hf Hf O O O O O Hf Hf O O O O Hf Hf O O O O Hf Hf O O O O Hf Hf O O Hf Hf O Hf Hf O O O Hf O O O O O O O O P O O O P U O O O U O O O O U O P O O O P O U", "tags": "000001011011011100101010101100101100001101100101011011011110000110100100221222121111112221212121122121112212111222111122122112111222222112212211111111111111111111111111111111", "positions_angstrom": [[2.89, 8.423, 6.027], [7.888, 6.806, 6.375], [8.286, 2.009, 7.353], [9.665, 8.575, 5.879], [4.387, 8.602, 5.451], [9.351, 1.711, 12.656], [6.776, 9.222, 8.908], [4.162, 3.363, 10.026], [0.262, 4.938, 12.873], [8.072, 8.752, 8.044], [0.055, 9.628, 12.454], [0.348, 5.883, 10.425], [1.938, 3.24, 7.094], [7.34, 0.004, 9.754], [8.445, 5.978, 13.196], [9.258, 5.753, 10.133], [1.843, 8.073, 8.568], [3.144, 2.26, 6.614], [8.293, 7.365, 12.338], [1.388, 6.0, 6.569], [6.211, 2.102, 10.761], [4.971, 0.527, 5.862], [1.531, 8.952, 12.622], [1.742, 9.541, 5.67], [8.766, 4.52, 11.092], [8.966, 5.626, 8.563], [8.518, 7.068, 10.751], [9.192, 4.601, 12.688], [0.643, 9.047, 8.027], [0.4, 2.81, 6.79], [0.436, 1.129, 10.325], [2.182, 4.626, 6.331], [4.101, 8.267, 11.893], [6.245, 5.074, 14.816], [7.006, 9.18, 5.616], [5.868, 2.868, 6.306], [1.496, 6.551, 8.1], [10.315, 5.756, 6.271], [2.51, 8.027, 11.697], [6.064, 8.291, 10.045], [8.16, 8.385, 6.45], [6.866, 0.703, 11.139], [7.946, 0.965, 12.303], [10.125, 0.452, 6.399], [8.85, 5.644, 6.94], [2.023, 1.545, 10.34], [0.329, 9.528, 6.489], [2.161, 8.256, 10.12], [4.987, 1.571, 8.365], [10.15, 2.151, 11.314], [2.272, 6.486, 12.079], [9.874, 1.693, 7.371], [0.092, 10.151, 10.893], [5.814, 10.201, 11.858], [2.157, 7.042, 5.591], [6.706, 7.803, 12.556], [5.63, 8.608, 11.584], [2.052, 4.006, 11.271], [9.355, 8.541, 12.713], [5.635, 9.435, 7.781], [4.702, 1.822, 6.773], [6.578, 3.609, 8.667], [3.113, 8.473, 7.644], [1.254, 5.328, 11.666], [10.233, 0.495, 13.327], [1.97, 3.516, 8.679], [2.578, 3.072, 10.098], [10.328, 1.296, 8.856], [8.047, 4.34, 6.476], [5.492, 2.683, 9.452], [7.188, 3.207, 7.198], [5.518, 9.542, 6.168], [3.487, 2.126, 23.721], [10.486, 0.656, 25.114], [10.413, 9.884, 21.383], [6.982, 2.126, 23.725], [5.231, 4.613, 25.491], [5.237, 7.054, 25.542], [4.754, 5.162, 19.766], [5.238, 9.863, 25.487], [7.4, 10.204, 15.841], [2.442, 2.223, 17.514], [8.575, 8.83, 21.744], [3.352, 9.899, 21.356], [8.311, 4.499, 16.888], [3.707, 9.042, 18.055], [10.483, 4.654, 23.534], [10.481, 7.377, 23.728], [10.491, 9.905, 23.53], [10.397, 8.565, 19.929], [1.739, 9.86, 25.485], [9.103, 6.861, 19.853], [3.484, 4.654, 23.535], [3.486, 4.269, 21.333], [10.484, 2.128, 23.728], [7.184, 4.457, 21.284], [0.758, 0.28, 18.375], [3.484, 7.375, 23.731], [8.732, 4.613, 25.489], [10.368, 6.417, 21.306], [6.989, 7.373, 23.722], [1.732, 1.72, 19.371], [1.57, 7.353, 19.932], [5.678, 9.149, 19.281], [1.738, 1.802, 25.537], [3.487, 0.656, 25.112], [6.521, 3.989, 16.391], [8.73, 7.058, 25.549], [5.072, 8.625, 21.935], [7.439, 0.539, 18.993], [8.855, 3.64, 21.971], [3.49, 9.9, 23.53], [6.985, 5.907, 25.118], [8.733, 3.243, 24.016], [5.56, 2.766, 18.01], [10.39, 9.389, 16.455], [3.478, 2.682, 20.087], [5.136, 0.696, 21.102], [6.983, 0.658, 25.116], [8.734, 8.493, 24.013], [1.612, 0.581, 21.12], [1.732, 4.61, 25.49], [8.738, 9.866, 25.482], [8.72, 4.837, 19.776], [0.148, 4.465, 21.329], [1.734, 8.491, 24.013], [1.747, 3.38, 21.971], [3.254, 8.459, 20.045], [7.26, 7.519, 15.776], [5.232, 1.806, 25.544], [5.233, 3.245, 24.016], [5.237, 8.491, 24.015], [1.728, 7.052, 25.543], [6.985, 9.903, 23.533], [10.48, 5.906, 25.119], [6.718, 8.475, 20.932], [3.439, 0.296, 19.263], [1.735, 3.244, 24.014], [3.481, 5.905, 25.121], [3.458, 6.836, 18.336], [8.732, 1.806, 25.543], [6.986, 4.651, 23.534], [9.925, 4.303, 18.026], [5.387, 3.655, 21.847], [5.315, 5.458, 17.325], [3.406, 3.752, 15.699], [2.179, 5.62, 20.75], [1.012, 4.075, 16.74], [0.598, 3.402, 19.589], [7.274, 2.556, 20.209], [0.066, 6.172, 18.631], [2.486, 3.599, 16.845], [9.337, 1.03, 20.573], [6.616, 2.259, 15.38], [7.886, 8.166, 18.87], [8.385, 1.648, 19.543], [6.909, 9.314, 17.493], [1.644, 8.435, 18.107], [1.639, 8.643, 21.878], [3.071, 4.487, 18.088], [5.609, 7.024, 15.076], [7.162, 6.517, 20.928], [3.942, 6.742, 14.527], [8.956, 3.132, 13.376], [5.22, 9.292, 14.492], [5.229, 1.56, 19.417], [5.148, 8.183, 16.917], [4.201, 5.522, 18.377], [5.288, 0.157, 17.267], [9.054, 2.362, 18.407], [2.47, 10.018, 16.667], [1.067, 9.683, 17.287], [4.362, 1.487, 13.866], [5.645, 0.632, 14.815]]}, "structure_after_r2SCAN": {"cell_angstrom": [10.5, 10.5, 31.0], "elements": "Si O O O O Si Si O O O Si O Si O O Si Si O Si Si O O O O O O O Si O O Si O O O O O O O Si O Si Si O O Si O Si O O O O Si O O O O Si O O O Si O O Si O O Si O O Si Si Si O Hf Hf O O O O O O O O Hf O Hf O O O O O Hf O Hf O Hf O O O O O Hf Hf O O Hf Hf O O O O O Hf Hf O O O O Hf Hf O O O O Hf Hf O O O O Hf Hf O O Hf Hf O Hf Hf O O O Hf O O O O O O O O P O O O P U O O O U O O O O U O P O O O P O U", "tags": "000001011011011100101010101100101100001101100101011011011110000110100100221222121111112221212121122121112212111222111122122112111222222112212211111111111111111111111111111111", "positions_angstrom": [[2.89, 8.423, 6.027], [7.888, 6.806, 6.375], [8.286, 2.009, 7.353], [9.665, 8.575, 5.879], [4.387, 8.602, 5.451], [9.379, 1.691, 12.622], [6.776, 9.222, 8.908], [4.173, 3.38, 10.01], [0.26, 4.898, 12.864], [8.072, 8.752, 8.044], [0.077, 9.627, 12.447], [0.363, 5.838, 10.416], [1.938, 3.24, 7.094], [7.31, 0.008, 9.741], [8.459, 5.968, 13.15], [9.273, 5.738, 10.123], [1.843, 8.073, 8.568], [3.144, 2.26, 6.614], [8.323, 7.367, 12.31], [1.388, 6.0, 6.569], [6.185, 2.088, 10.774], [4.971, 0.527, 5.862], [1.539, 8.922, 12.623], [1.742, 9.541, 5.67], [8.767, 4.5, 11.067], [8.966, 5.626, 8.563], [8.556, 7.069, 10.731], [9.186, 4.572, 12.661], [0.643, 9.047, 8.027], [0.4, 2.81, 6.79], [0.471, 1.132, 10.313], [2.182, 4.626, 6.331], [4.113, 8.206, 11.908], [6.344, 4.762, 14.582], [7.006, 9.18, 5.616], [5.868, 2.868, 6.306], [1.496, 6.551, 8.1], [10.315, 5.756, 6.271], [2.514, 7.999, 11.695], [6.063, 8.263, 10.025], [8.16, 8.385, 6.45], [6.852, 0.687, 11.146], [8.038, 0.925, 12.174], [10.125, 0.452, 6.399], [8.85, 5.644, 6.94], [2.066, 1.526, 10.302], [0.329, 9.528, 6.489], [2.172, 8.24, 10.122], [4.987, 1.571, 8.365], [10.244, 2.169, 11.332], [2.268, 6.46, 12.08], [9.874, 1.693, 7.371], [0.131, 10.155, 10.89], [5.798, 10.176, 11.84], [2.157, 7.042, 5.591], [6.714, 7.765, 12.508], [5.628, 8.6, 11.558], [2.075, 3.978, 11.281], [9.369, 8.543, 12.697], [5.635, 9.435, 7.781], [4.702, 1.822, 6.773], [6.578, 3.609, 8.667], [3.113, 8.473, 7.644], [1.26, 5.292, 11.662], [10.264, 0.489, 13.328], [1.97, 3.516, 8.679], [2.596, 3.066, 10.086], [10.328, 1.296, 8.856], [8.047, 4.34, 6.476], [5.499, 2.678, 9.455], [7.188, 3.207, 7.198], [5.518, 9.542, 6.168], [3.587, 1.463, 23.42], [10.586, -0.008, 24.813], [10.51, 9.176, 21.094], [7.082, 1.462, 23.425], [5.332, 3.95, 25.19], [5.337, 6.391, 25.241], [4.765, 4.566, 19.481], [5.338, 9.199, 25.186], [7.621, 10.059, 15.876], [2.697, 1.485, 17.352], [8.686, 8.196, 21.444], [3.463, 9.18, 21.078], [8.363, 3.631, 16.492], [3.988, 8.354, 17.929], [10.583, 3.99, 23.233], [10.581, 6.714, 23.428], [10.592, 9.241, 23.229], [10.475, 7.92, 19.558], [1.839, 9.196, 25.184], [9.153, 6.206, 19.485], [3.584, 3.991, 23.234], [3.58, 3.647, 21.044], [10.584, 1.465, 23.427], [7.292, 3.838, 20.977], [0.942, -0.303, 18.05], [3.585, 6.711, 23.43], [8.832, 3.95, 25.188], [10.393, 5.777, 20.948], [7.089, 6.709, 23.422], [1.813, 1.08, 19.244], [1.626, 6.692, 19.584], [5.727, 8.718, 19.126], [1.839, 1.138, 25.236], [3.587, -0.008, 24.811], [6.493, 3.395, 15.951], [8.831, 6.394, 25.248], [5.176, 7.937, 21.651], [7.631, -0.187, 18.857], [8.964, 3.04, 21.656], [3.591, 9.236, 23.23], [7.085, 5.244, 24.817], [8.833, 2.58, 23.715], [5.689, 2.119, 17.915], [10.694, 8.852, 16.062], [3.569, 2.066, 19.816], [5.185, 0.106, 20.983], [7.084, -0.006, 24.816], [8.834, 7.83, 23.713], [1.71, -0.105, 20.901], [1.832, 3.946, 25.189], [8.839, 9.203, 25.181], [8.728, 4.191, 19.374], [0.273, 3.838, 21.036], [1.834, 7.827, 23.712], [1.848, 2.709, 21.656], [3.389, 7.676, 19.808], [7.485, 7.358, 15.352], [5.332, 1.143, 25.243], [5.334, 2.582, 23.715], [5.338, 7.828, 23.714], [1.828, 6.388, 25.242], [7.085, 9.24, 23.232], [10.58, 5.242, 24.818], [6.812, 7.883, 20.637], [3.513, -0.394, 19.121], [1.835, 2.58, 23.713], [3.582, 5.242, 24.82], [3.572, 6.209, 17.942], [8.833, 1.142, 25.242], [7.086, 3.987, 23.234], [9.942, 3.597, 17.702], [5.492, 3.019, 21.511], [5.41, 4.758, 17.065], [3.53, 2.792, 15.48], [2.208, 4.958, 20.455], [1.11, 3.218, 16.459], [0.67, 2.771, 19.292], [7.422, 1.859, 20.004], [0.122, 5.497, 18.263], [2.584, 2.832, 16.639], [9.564, 0.416, 20.315], [5.909, 1.653, 15.136], [7.898, 7.534, 18.501], [8.536, 0.98, 19.323], [7.294, 8.817, 17.069], [1.842, 7.88, 17.813], [1.716, 7.947, 21.557], [3.109, 3.877, 17.738], [5.739, 6.771, 14.768], [7.263, 5.898, 20.613], [4.044, 6.334, 14.489], [8.937, 3.104, 13.349], [5.105, 8.938, 14.663], [5.358, 0.889, 19.273], [5.546, 7.558, 16.869], [4.277, 4.878, 18.065], [5.239, -0.335, 17.121], [9.156, 1.666, 18.143], [2.763, 9.441, 16.386], [1.311, 9.116, 16.985], [3.47, 0.582, 13.78], [4.379, 0.318, 15.309]]}, "run_times": ["melt and quench of 2 cells with the learned potential PET-MAD, 64 runs (174 atoms): 2,369 to 5,615 s each on 4 vCPUs (AMD EPYC, Intel Xeon).", "r²SCAN relaxation, 128 runs (174 atoms): 483 to 8,116 s each on 16 vCPUs (AMD EPYC, Intel Xeon).", "HSE06 single point, 4 runs (174 atoms): 619 to 844 s each on 16 vCPUs (AMD EPYC)."]}